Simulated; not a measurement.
{"formula": "AgCd2InSe4", "space_group": "I-42m", "property": "point defect", "of": {"defect": "Cd vacancy"}, "method": {"name": "r²SCAN+rVV10 supercell at one k-point, searched from several starting structures in PBEsol, corrected for its size, and set against HSE06's band edges", "program": "VASP 6.6.1, with our DFT code for the band edges and the permittivity, and pydefect 0.10.1 for the correction", "known_error": "This sort of defect wasn't checked systematically, but donors' levels deeper than 0.1 eV were 0.4 eV from measured ones on average, and anion vacancies' 0.6 eV, and localised holes were up to 0.8 eV too deep; formation energies were 0.5 eV off for Schottky and Frenkel pairs, nearly all in halides, and a like calculation of neutral oxygen vacancies was 0.8 eV off."}, "notes": ["Charges from +4 to −2 were calculated, in a supercell of 48 atoms whose images lie 11.4 Å apart. There, at one mean-value k-point, away from Γ, VASP relaxed 34 defect structures with PBEsol, and then, with r²SCAN+rVV10, the best at each charge that the defect held. A relaxation stops, often at its first step in the second functional, once it is predicted to gain under 4 meV more in the first or 8 meV in the second, and that gain is counted. One that runs out of steps may have up to 50 meV left. The size correction (after Kumagai and Oba) uses a static permittivity of 10.4 to 10.6 by axis.", "At a charge of 0 or above, the vacancy's holes can bond the anions around it in many ways. So further starting structures brought those anions together, or moved one towards the empty site. The most promising new structures, if any, were also relaxed in r²SCAN+rVV10, and count where it finds them clearly lower. A still lower one isn't ruled out.", "Only the nearest neighbours are listed, so longer bonds may be left out.", "The remaining notes are on the crystal's structure and ground state.", "r²SCAN+rVV10 puts Cu's and Ag's filled d levels too high, so such a compound's gap is typically 0.6 to 1.1 eV too narrow, and can close."], "caution": "Some of these results are doubtful; see the notes after them.", "values": {"host_band_gap_eV": 1.19, "stable_charges": [0, -1, -2], "further_charges_may_be_stable": true, "transition_levels": [{"charges": "0/-1", "above_valence_band_eV": null, "below_conduction_band_eV": null}, {"charges": "-1/-2", "above_valence_band_eV": 0.66, "below_conduction_band_eV": 0.53}], "formation_energy_with_fermi_level_at_valence_band_top_eV": {"+2": 1.95, "0": null, "-1": 2.07, "-2": 2.74}, "formation_energy_with_fermi_level_in_mid_gap_eV": 1.48, "growth_for_these_energies": {"favours_the_defect": "most", "chemical_potentials_from_elements_at_0_K_eV": {"Cd": -1.43}, "in_equilibrium_with": ["solid CdSe from the Materials Project", "solid AgInSe₂ from the Materials Project", "solid AgSe₂ (structure by analogy)", "solid CdIn₂Se₄ from the Materials Project"]}, "opposite_growth": {"chemical_potentials_from_elements_at_0_K_eV": {"Cd": -1.01}, "in_equilibrium_with": ["elemental Ag", "solid AgInSe₂ from the Materials Project", "solid CdIn₂Se₄ from the Materials Project"], "adds_to_formation_energy_eV": 0.42}, "unpaired_electrons": {"-1": 1, "-2": 0}}, "structure": {"cell": {"a": 6.115, "c": 11.978}, "sites": [["Ag", "2a", 0, 0, 0], ["Cd", "4d", 0, 0.5, 0.25], ["In", "2b", 0, 0, 0.5], ["Se", "8i", 0.2468, 0.2468, 0.3769]], "relaxed_in": "r²SCAN+rVV10", "starting_structure": "a calculated one from the Alexandria database"}, "ground_state": {"method": "r²SCAN+rVV10", "program": "our DFT code", "energy_above_hull_meV_per_atom": 1, "magnetic_order": "none"}, "notes_on_the_results": {"notes": ["Aligned by the mean electrostatic potential, HSE06's valence-band top lies 0.32 eV below r²SCAN+rVV10's, and its conduction-band bottom 0.24 eV above r²SCAN+rVV10's, whose gap is 0.63 eV with the supercell's settings. Unless it is said below, a deep level stays put while those edges move, so its depth changes by that edge's shift.", "The level (0/−1) isn't given: a further hole may well be held like the one before it, but this method can't show how deeply. At the level (−1/−2) the hole is localised on and around one Se (one with 1 Ag, 1 Cd and 1 In neighbours), though it is at the point of spreading. Its energy is taken from the orbital that it empties, in the distorted cell with that orbital filled, since r²SCAN would spread it out, and moves with the valence-band top from r²SCAN to HSE06. In our tests holes that spread this far over their neighbours came out 0.2 to 0.3 eV too deep in a cell of the usual size.", "At a charge of −2, its 4 nearest Se (at first 2.64 Å away) move about 0.3 Å inwards. At a charge of +2, one Se atom nearby moves 2.1 Å towards the site, and then has 2 Se at 2.38 to 2.45 Å and 1 Ag at 2.69 Å. At a charge of −1 the defect has the localised hole. 32% of its orbital is on one Se, with 18% on one Ag and 11% on another Se nearby. The first Se's bond to In, of 2.55 Å, lengthens by 0.04 Å, its bond to Ag, of 2.60 Å, hardly changes, and its bond to Cd, of 2.60 Å, lengthens by 0.06 Å. The Se moves 0.28 Å relative to those neighbours.", "At a charge of 0 it or the atoms near it can rearrange, but the best such structure that was found misses being stable by 0.10 eV where it comes nearest: one Se atom nearby moves 1.0 Å towards the site, and then has 1 Se at 2.41 Å, 1 Ag at 2.62 Å and 1 In at 2.67 Å, while one other Se atom moves 1.0 Å towards the site.", "These energies put the crystal 1 meV per atom above its competing phases of other formulas, which is within the functional's error, so it is taken as level with them, which narrows the chemical potentials' range or fixes them.", "The following capture's numbers are only for information, and aren't settled, since the carrier is loosely trapped, and in GaN such a one's emission came out 0.8 eV too low. At a charge of −1 the defect can capture an electron from the conduction-band bottom, which frees 0.53 eV. The atoms then move, by 4.5 amu^½ Å in mass-weighted distance, and give 0.23 eV to phonons, so the emission peaks at 0.30 eV. Of that relaxation, 0.07 eV is the correction for the cell's size, mostly for the ions' polarisation beyond it. The motion and its forces are only those within the cell. By the forces that set off that motion, the phonons' mean energy is 15 meV, and so the Huang–Rhys factor is 15. That makes the band 0.14 eV wide at half its height in the cold, and 0.26 eV at 300 K. The two states' parabolas cross 0.10 eV up, which is the classical barrier to capture without light. Any error in HSE06's gap passes into these energies.", "These further numbers aren't settled. By r²SCAN+rVV10's own states, at +4, +3, +2, +1, 0, −1 and −2, without the trapped one, (+2/0) lies 0.08 eV above the valence-band top, and (0/−1) lies 0.28 eV above the valence-band top. A carrier in a wide orbital is counted from its band edge there, and moves with it from r²SCAN to HSE06. The energy of so spread a hole depends on the cell. At its one k-point, the perfect crystal's highest filled level lies 0.19 eV below the valence-band top.", "Whether a charge more positive than 0 is stable isn't known, since that turns on an energy that this method can't give.", "These numbers aren't settled, and are only for information. With the Fermi level at the valence-band top, the formation energy came out at 2.01 eV or less at a charge of 0. A bound isn't a run's energy, but that of the next charge with a weakly bound carrier added."]}, "run_times": {"this_property": ["Our DFT code, r²SCAN single point, 2 runs (8 atoms): 6 s (75 k-points) and 12 s (200 k-points) on 4 vCPUs (Intel Xeon 6975P-C).", "Our DFT code, r²SCAN single point with band energies, 3 runs (8 atoms): from 8 s (75 k-points, bands at 4 k-points) to 14 s (5×5×5 k-mesh, bands at 70 k-points) on 4 vCPUs, summing to 31 s.", "Our DFT code, HSE06 single point (8 atoms, 75 k-points): 36 s on 16 vCPUs (AMD EPYC).", "Our DFT code, r²SCAN DFPT Γ-point phonons, permittivity and Born charges with their ground state (8 atoms, 200 k-points, further k-points of its own for the field's response): 4.3 min on 4 vCPUs (Intel Xeon 6975P-C).", "pydefect, finite-size charge corrections, 42 runs: 2 to 4 s each on 4 vCPUs, summing to 93 s.", "Its runs, timed or not, include those on the perfect crystal, and any on an element, but not those behind its hull of competing phases."]}}